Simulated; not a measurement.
{"formula": "BeCN2", "space_group": "I-42d", "property": "point defect", "of": {"defect": "S on N's site"}, "method": {"name": "HSE06 supercell at one k-point, with the atoms held where r²SCAN left them after a search in PBEsol, and corrected for its size", "program": "VASP 6.6.1, with our DFT code for the band gap and the permittivities, and pydefect 0.10.1 for the correction", "known_error": "Twenty donors' levels were 0.13 eV from measured ones on average, but the eight deeper than 0.1 eV were 0.3 off and the worst 1.2."}, "notes": ["Charges from +1 to −3 were calculated, in a supercell of 128 atoms whose images lie 10.9 Å apart. There, at one mean-value k-point, away from Γ, VASP relaxed 14 defect structures with PBEsol, and then, with r²SCAN, the best at each charge that the defect held. A relaxation stops, often at its first step in the second functional, once it is predicted to gain under 4 meV more in the first or 8 meV in the second, and that gain is counted. One that runs out of steps may have up to 50 meV left. The size correction (after Kumagai and Oba) uses a static permittivity of 5.3 to 9.0 by axis.", "Only the nearest neighbours are listed, so longer bonds may be left out.", "The remaining notes are on the crystal's structure and ground state.", "The gap in r²SCAN is typically 20 to 30% too narrow, by our tests."], "caution": "Some of these results are doubtful; see the notes after them.", "values": {"host_band_gap_eV": 5.8, "stable_charges": [1, -1, -2, -3], "transition_levels": [{"charges": "+1/-1", "above_valence_band_eV": 2.86, "below_conduction_band_eV": 2.94}, {"charges": "-1/-2", "above_valence_band_eV": 5.11, "below_conduction_band_eV": 0.7}, {"charges": "-2/-3", "above_valence_band_eV": 5.12, "below_conduction_band_eV": 0.68}]}, "structure": {"cell": {"a": 7.723, "c": 5.052}, "sites": [["Be", "8d", 0.0525, 0.25, 0.125], ["C", "8d", 0.5625, 0.25, 0.125], ["N", "16e", 0.0708, 0.6977, 0.3977]], "relaxed_in": "r²SCAN", "starting_structure": "a guess, made by putting other elements into another crystal's structure, and relaxing or resizing it with learned potentials"}, "ground_state": {"method": "r²SCAN", "program": "our DFT code", "energy_above_hull_meV_per_atom": 61, "magnetic_order": "none"}, "notes_on_the_results": {"notes": ["VASP then ran HSE06 on five of the defect's structures and on the perfect cell, with the atoms held. Those are the states that were stable in r²SCAN or might become so, and the hybrid hasn't tested any other charge. The valence-band top is the perfect cell's highest level, moved by r²SCAN's step from its k-point to the true top, and the gap of 5.8 eV is HSE06's by our DFT code.", "As the Fermi level rises through the gap, the defect's charge goes from +1 to −1, then −2, then −3. (+1/−1) lies 2.86 eV above the valence-band top and 2.94 eV below the conduction-band bottom. It takes more than one electron at once (negative U), and there the charge 0 lies 0.55 eV higher. (−1/−2) lies 5.11 eV above the valence-band top and 0.70 eV below the conduction-band bottom. (−2/−3) lies 5.12 eV above the valence-band top and 0.68 eV below the conduction-band bottom.", "Counting from the valence-band top, the study from r²SCAN's energies, in the same gap, has (+1/−1) at 2.92 eV; (−1/−2) at 5.03 eV; (−2/−3) at 5.20 eV.", "At a charge of +1, it has 1 C at 1.56 Å, where N had 1 C at 1.22 Å. At a charge of −1, it has 1 C at 1.76 Å and 2 Be at 2.04 to 2.10 Å, where N had 1 C at 1.22 Å and 2 Be at 1.72 to 1.78 Å, and 2 C atoms have moved 0.7 to 0.9 Å off their sites. At a charge of −2, with one unpaired electron and 57% of the atoms' spin on one N and one C, it has 1 C at 1.76 Å and 2 Be at 2.02 to 2.05 Å, where N had 1 C at 1.22 Å and 2 Be at 1.72 to 1.78 Å, and 2 C atoms have moved 0.7 to 1.0 Å off their sites. At a charge of −3, it has 1 C at 1.87 Å and 2 Be at 2.02 Å, where N had 1 C at 1.22 Å and 2 Be at 1.72 to 1.78 Å, and one C atom has moved 1.1 Å away from the defect's site.", "At a charge of +1, HSE06 leaves a force of 0.9 eV/Å, net of any in the perfect cell, on an atom, so that state might gain up to some tenths of an eV by relaxing.", "The charge −2 is stable by only 0.01 eV, which is within this method's error, so it may not be stable at all. In the study in r²SCAN, the last electron at a charge of −2 and −3 is bound hardly more deeply, if at all, than one that traps itself in the perfect crystal, which gains 1.07 eV with its self-interaction avoided. So it may belong or pass to the host, and those charges may not be stable. HSE06 often makes so wide a gap too narrow, by a few tenths of an eV or, in the widest, by over 2 eV, so levels may lie further from one edge or both than is given, and one just inside the true gap may be missed.", "The remaining notes are on the crystal's structure and ground state.", "The crystal lies 61 meV per atom above another structure of this formula, one from our own calculations in space group Cmc2_1."]}, "run_times": {"this_property": ["Our DFT code, r²SCAN single point (16 atoms, 81 k-points): 6 s on 4 vCPUs (AMD EPYC).", "Our DFT code, HSE06 single point with band energies (16 atoms, 45 k-points, bands at 3 k-points): 34 s on 16 vCPUs (AMD EPYC).", "Our DFT code, r²SCAN single point with band energies (16 atoms, 6×6×6 k-mesh, bands at 4 k-points): 9 s on 4 vCPUs (AMD EPYC).", "Our DFT code, r²SCAN DFPT Γ-point phonons, permittivity and Born charges with their ground state (16 atoms, 81 k-points, further k-points of its own for the field's response): 21 s on 16 vCPUs (AMD EPYC).", "pydefect, finite-size charge corrections, 19 runs: 2 to 3 s each on 4 vCPUs (AMD EPYC), summing to 48 s.", "Its runs, timed or not, include those on the perfect crystal, and the semilocal search for the defect's structures."]}}